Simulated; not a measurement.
{"title": "The resistivity that dilute O adds to Pt2Si", "method": "Plane-wave PAW DFT in our DFT code, at 570 eV with a Fermi–Dirac smearing of 0.1 eV. In a small cell of 81 sites, r²SCAN relaxed each defect from one or more shaken starts with no symmetry, and the lowest end was searched for lower electronic and magnetic states in each functional but LAK, which is run without spin, and only where r²SCAN finds no moment. A moment that gains under 0.01 eV is dropped. That form, and up to two within 0.2 eV of it, were then relaxed with their symmetry held in a large cell of 216 sites at the crystal's own lattice, which chose between them. The resistivity is that of a lone defect in the infinite metal, to all orders in the large cell's self-consistent potential (on 3×3×3 k-points), and is averaged over its equivalent sites and orientations. One at.% is one defect for each 100 of the crystal's atoms. At the Si site and the Pt site, a separate search in that small cell began with the guest in holes beside the empty site, or in the place of an unlike neighbour that had moved onto it. A few of its lowest new ends were further starts, and were ranked in the large cell too. One is taken if it's lower by about 0.02 eV or more. PBEsol, RPBE and LAK take the same structure, scaled to their own volume of the crystal. It's the cold, dilute limit, with no phonons, clusters or Kondo effect, and with no spin–orbit coupling unless that is named.", "our tests": "In our r²SCAN tests on about ten symmetric defects in six good metals, a denser mesh or a smearing of 0.04 eV changed the resistivity by at most 2%, and a cell of half the size by at most 4% (or 5% for one very weak scatterer). On 28 impurities' places, about twice as many fresh starts of the same kinds found nothing lower by more than about 0.01 eV, but other kinds of start often did. The functionals' spread is no bound on the error. Every guest between the sites also had a separate search, which began with it in a host atom's place. That found a lower form for about one in twelve, all in compounds, and their records give that form or tell of it. About half of all the guests between the sites also had a wider search in VASP, which led to a form lower than ours for about 4% of them, so some of the rest probably have one too. Where H, B, C, N, O, F, P, S, Cl or Ar stands for a host atom, it was also searched from farther off that site. That found a lower form or pair at about one site in five, as their records say. Other guests had that search only in a few roomy hosts. About 600 of the searched sites also had a wider search in VASP, which led to a still lower form or pair at about 4% of them, so some of the rest probably have one too.", "lab check": "This method passed its lab check on elemental metals. The main method differed from the measured residual resistivities of 67 solutes and vacancies, in 12 elemental metals, by 30% on average, where our limit for passing is 35%. The 6 vacancies were off by a factor of 1.6 on average (5 too high), and the 12 solutes in cobalt by a factor of 1.6 on average (11 too low). The worst was a magnetic solute, too low by a factor of 4.9 in r²SCAN, but within a quarter in three other functionals. The main method differed from 6 less certain values, among them Ru's only two, by a factor of 2.3 on average. We found no measurement for Rh, Ir or a compound.", "host": {"formula": "Pt2Si", "structure": "space group I4/mmm", "space group": "I4/mmm (139)", "a, b and c in r²SCAN, Å": [3.945, 3.945, 5.954]}, "defects": [{"defect": "O between the sites", "the added resistivity in the dilute limit, in µΩ·cm per at.%, as a mean over directions": {"r²SCAN": 15.0, "PBEsol": 14.8, "RPBE": 14.6, "LAK": 15.4}, "the methods' range, as % of their mean": 5, "that resistivity along each axis, in r²SCAN": {"a": 17.2, "c": 10.8}, "that resistivity from the small cell, in r²SCAN": {"relaxed": 14.5, "relaxed, with spin–orbit coupling": 17.5}, "the relaxed defect, in r²SCAN": {"nearest atoms' distances from it, Å (and those of their sites in the perfect crystal)": ["1 Si at 1.66 (1.45)"], "largest move of a host atom, Å": 0.48, "swelling of the crystal at a fixed number of sites, Å³, from the stress": 12.0, "Bader charge, e": -1.3, "host atoms' median Bader charges, e": {"Si": 1.61, "Pt": -0.81}}, "search": {"starts": 7, "of which ended in this form": 2, "next lowest ends, in r²SCAN": [{"eV higher, in the large cell": 0.08, "nearest atoms": {"Si": 2, "Pt": 2}, "shortest distance, Å": 1.81}, {"eV higher, in the small cell": 0.88, "nearest atoms": {"Si": 1}, "shortest distance, Å": 1.64}, {"eV higher, in the small cell": 1.28, "nearest atoms": {"Pt": 8, "Si": 6}, "shortest distance, Å": 2.52}]}, "doubts": ["Some of these results are doubtful; see the notes after them."], "notes_on_the_results": {"doubts": ["Spin–orbit coupling, which these values lack, raises the small cell's by 21%."]}}, {"defect": "O in a hole 2.3 Å from a vacancy on the Si site", "the added resistivity in the dilute limit, in µΩ·cm per at.%, as a mean over directions": {"r²SCAN": 24.3, "PBEsol": 24.3, "RPBE": 24.7, "LAK": 24.6}, "the methods' range, as % of their mean": 2, "that resistivity along each axis, in r²SCAN": {"a": 30.7, "c": 11.4}, "that resistivity from the small cell, in r²SCAN": {"relaxed": 24.3, "with the host's atoms left on their sites": 14.6, "relaxed, with spin–orbit coupling": 27.9}, "the relaxed defect, in r²SCAN": {"nearest atoms' distances from it, Å (and those of their sites in the perfect crystal)": ["1 Si at 1.67 (1.64)", "2 Pt at 2.02 (1.53)"], "largest move of a host atom, Å": 0.5, "distance from the site's middle, Å": 2.3, "swelling of the crystal at a fixed number of sites, Å³, from the stress": 2.9, "Bader charge, e": -1.28, "host atoms' median Bader charges, e": {"Si": 1.61, "Pt": -0.8}}, "search": {"starts": 7, "of which ended in this form": 1, "next lowest ends, in r²SCAN": [{"eV higher, in the large cell": 0.93, "nearest atoms": {"Pt": 4}, "shortest distance, Å": 2.17}]}}, {"defect": "O bound to a vacancy on the Pt site", "the added resistivity in the dilute limit, in µΩ·cm per at.%, as a mean over directions": {"r²SCAN": 12.6, "PBEsol": 12.8, "RPBE": 12.2, "LAK": 12.5}, "the methods' range, as % of their mean": 5, "that resistivity along each axis, in r²SCAN": {"a": 14.8, "c": 8.33}, "that resistivity from the small cell, in r²SCAN": {"relaxed": 13.0, "with the host's atoms left on their sites": 18.1, "relaxed, with spin–orbit coupling": 15.7}, "the relaxed defect, in r²SCAN": {"nearest atoms' distances from it, Å (and those of their sites in the perfect crystal)": ["2 Si at 1.73 (2.10)"], "largest move of a host atom, Å": 0.41, "distance from the site's middle, Å": 0.91, "swelling of the crystal at a fixed number of sites, Å³, from the stress": -2.8, "Bader charge, e": -1.54, "host atoms' median Bader charges, e": {"Si": 1.6, "Pt": -0.8}}, "search": {"starts": 7, "of which ended in this form": 4, "next lowest ends, in r²SCAN": [{"eV higher, in the large cell": 0.05, "nearest atoms": {"Si": 2}, "shortest distance, Å": 1.71}, {"eV higher, in the large cell": 0.09, "nearest atoms": {"Si": 2}, "shortest distance, Å": 1.7}]}, "doubts": ["Some of these results are doubtful; see the notes after them."], "notes_on_the_results": {"doubts": ["Spin–orbit coupling, which these values lack, raises the small cell's by 21%."]}}], "where it sits": {"about": "Each place's energy over the lowest one's, in eV, with any host atom that it replaces returned to the crystal. Vibrations are left out, and this doesn't say how much dissolves. The energies depend on the host's chemical potentials, and are given at the two outer bounds, where one of its own point defects costs nothing. A compound that forms a second phase first can stop an eV or more short of either. A functional is left out if those defects lack it, or if in it they would form by themselves. A place that is lowest at both bounds is lowest at any composition, and otherwise these don't settle it.", "at the bound that is rich in Pt": {"between the sites": {"r²SCAN": 0.43, "PBEsol": 0.34, "RPBE": 0.4}, "in a hole 2.3 Å from a vacancy on the Si site": {"r²SCAN": 0.0, "PBEsol": 0.0, "RPBE": 0.0}, "bound to a vacancy on the Pt site": {"r²SCAN": 0.03, "PBEsol": 0.08, "RPBE": 0.06}}, "at the bound that is rich in Si": {"between the sites": {"r²SCAN": 1.92, "PBEsol": 1.8, "RPBE": 1.72}, "in a hole 2.3 Å from a vacancy on the Si site": {"r²SCAN": 4.54, "PBEsol": 4.55, "RPBE": 4.1}, "bound to a vacancy on the Pt site": {"r²SCAN": 0.0, "PBEsol": 0.0, "RPBE": 0.0}}, "halfway between those": {"between the sites": {"r²SCAN": 1.16, "PBEsol": 1.03, "RPBE": 1.03}, "in a hole 2.3 Å from a vacancy on the Si site": {"r²SCAN": 2.26, "PBEsol": 2.24, "RPBE": 2.02}, "bound to a vacancy on the Pt site": {"r²SCAN": 0.0, "PBEsol": 0.0, "RPBE": 0.0}}}, "series": ["The resistivity of O between the sites in conductors for wiring", "The resistivity of foreign atoms between the sites of Pt2Si", "The resistivity of O in place of an atom in conductors for wiring", "The resistivity of foreign atoms on the Si site of Pt2Si", "The resistivity of foreign atoms on the Pt site of Pt2Si"], "structures, in r²SCAN": {"crystal": {"primitive vectors, Å": [[-3.9455, 0.0, 0.0], [0.0, 3.9455, 0.0], [1.9727, -1.9727, -2.9772]], "atoms, Å": ["Si 0 0 0", "Pt -1.9727 0 -1.4886", "Pt 0 1.9727 -1.4886"], "supercell, in primitive vectors": [[-3, -3, 0], [-3, 3, 0], [-5, -2, -4]]}, "O between the sites": {"place in the crystal, Å": [0.565, -1.622, -2.977], "nearest atoms, from there": ["O 0 0 0", "Si 1.606 -0.416 0", "Pt -0.567 -0.354 -1.968", "Pt -0.567 -0.354 1.968", "Si -2.643 -0.357 0", "Pt 1.447 1.641 -1.637", "Pt 1.447 1.641 1.637", "Pt 1.409 -2.308 -1.579", "Pt 1.409 -2.308 1.579", "Pt -2.533 1.582 -1.517", "Pt -2.533 1.582 1.517", "Si -0.566 1.707 -3.096", "Si -0.566 1.707 3.096", "Pt -2.537 -2.293 -1.507", "Pt -2.537 -2.293 1.507", "Pt 3.404 -0.344 -1.565", "Pt 3.404 -0.344 1.565", "Si 1.425 3.486 0", "Pt -0.558 3.559 -1.49", "Pt -0.558 3.559 1.49", "Si -0.582 -2.404 -3.091", "Si -0.582 -2.404 3.091", "Si -2.531 3.529 0", "Si 1.417 -4.208 0", "Pt -0.564 -4.261 -1.49", "Pt -0.564 -4.261 1.49"]}, "O in a hole 2.3 Å from a vacancy on the Si site": {"place of the site that lost its atom, Å": [0.0, 0.0, 0.0], "nearest atoms, from there": ["O -2.305 0 0", "Pt 1.91 0 1.453", "Pt 1.91 0 -1.453", "Pt -0.013 1.947 1.527", "Pt -0.013 -1.947 1.527", "Pt -0.013 -1.947 -1.527", "Pt -0.013 1.947 -1.527", "Pt -1.928 0 1.984", "Pt -1.928 0 -1.984", "Si -0.013 3.84 0", "Si -0.013 -3.84 0", "Si 3.862 0 0", "Si -3.979 0 0", "Si 1.942 -1.949 -2.938", "Si 1.942 1.949 -2.938", "Si 1.942 1.949 2.938", "Si 1.942 -1.949 2.938", "Si -1.944 2.066 -3.073", "Si -1.944 -2.066 -3.073", "Si -1.944 -2.066 3.073", "Si -1.944 2.066 3.073", "Pt -3.942 -1.961 1.575", "Pt -3.942 1.961 1.575", "Pt -3.942 1.961 -1.575", "Pt -3.942 -1.961 -1.575"]}, "O bound to a vacancy on the Pt site": {"place in the crystal, Å": [-1.973, 0.0, -1.489], "nearest atoms, from there": ["O 0.646 0.646 0", "Si -0.01 1.646 -1.244", "Si 1.646 -0.01 1.244", "Si -0.01 -1.916 -1.441", "Si -1.916 -0.01 1.441", "Pt -1.952 -1.952 0", "Pt -2.033 1.964 0.013", "Pt 1.964 -2.033 -0.013", "Pt -0.019 -0.022 -3.001", "Pt -0.022 -0.019 3.001", "Pt 2.182 2.182 0", "Pt 0.005 3.908 -0.039", "Pt 3.908 0.005 0.039", "Pt -3.954 -0.01 -0.003", "Pt -0.01 -3.954 0.003", "Pt 1.935 1.956 -2.896", "Pt 1.956 1.935 2.896", "Pt -1.957 1.956 -2.916", "Pt 1.956 -1.957 2.916", "Pt -1.964 1.973 2.942", "Pt 1.973 -1.964 -2.942", "Pt -1.981 -1.974 -2.965", "Pt -1.974 -1.981 2.965", "Si 3.947 -1.968 -1.449", "Si -1.968 3.947 1.449", "Si -3.942 -1.981 -1.478", "Si -1.981 -3.942 1.478"]}}, "run_times": ["r²SCAN relaxation of the perfect crystal in our DFT code (3 atoms): 18 s on 8 vCPUs (AMD EPYC).", "r²SCAN relaxations from several starts, without symmetry, in our DFT code, 5 runs (81 to 82 atoms): 509 to 7,565 s each on 16 vCPUs (AMD EPYC, Intel Xeon, Intel Xeon 6975P-C).", "r²SCAN relaxation in our DFT code, in which at least one calculation stopped for want of memory, 4 runs: 1,561 to 2,429 s each on 16 vCPUs (AMD EPYC 9755, Intel Xeon).", "r²SCAN relaxation in our DFT code, 4 runs (216 to 217 atoms): 31 to 40 s each on one H100.", "r²SCAN relaxation in our DFT code, 3 runs (216 to 217 atoms): 267 to 973 s each on 16 vCPUs (AMD EPYC, Intel Xeon).", "r²SCAN search for lower electronic states in our DFT code, 3 runs (81 to 82 atoms): 774 to 1,002 s each on 16 vCPUs (AMD EPYC, Intel Xeon 6975P-C).", "PBEsol stresses of the perfect crystal, for its volume, in our DFT code (3 atoms): 26 s on 8 vCPUs (AMD EPYC).", "PBEsol search for lower electronic states in our DFT code, 3 runs (81 to 82 atoms): 317 to 689 s each on 16 vCPUs (AMD EPYC, AMD EPYC 9755).", "RPBE stresses of the perfect crystal, for its volume, in our DFT code (3 atoms): 25 s on 8 vCPUs (AMD EPYC).", "RPBE search for lower electronic states in our DFT code, 3 runs (81 to 82 atoms): 357 to 503 s each on 16 vCPUs (AMD EPYC, Intel Xeon, Intel Xeon 6975P-C).", "r²SCAN residual resistivity in our DFT code, in which at least one calculation stopped for want of memory, 2 runs: 893 to 929 s each on 16 vCPUs (Intel Xeon 6975P-C).", "r²SCAN residual resistivity in our DFT code, 2 runs (216 to 217 atoms): 36 to 39 s each on one H100.", "PBEsol residual resistivity in our DFT code, in which at least one calculation stopped for want of memory, 3 runs: 268 to 1,034 s each on 16 vCPUs (AMD EPYC, Intel Xeon 6975P-C, Intel Xeon Platinum 8488C).", "PBEsol residual resistivity in our DFT code, 3 runs (216 to 217 atoms): 27 to 31 s each on one H100.", "RPBE residual resistivity in our DFT code, in which at least one calculation stopped for want of memory, 3 runs: 290 to 1,356 s each on 16 vCPUs (AMD EPYC, Intel Xeon, Intel Xeon 6975P-C).", "RPBE residual resistivity in our DFT code, 3 runs (216 to 217 atoms): 29 to 34 s each on one H100.", "LAK stresses of the perfect crystal, for its volume, in our DFT code (3 atoms): 37 s on 8 vCPUs (AMD EPYC).", "LAK residual resistivity in our DFT code, in which at least one calculation stopped for want of memory, 3 runs: 288 to 897 s each on 16 vCPUs (AMD EPYC, Intel Xeon Platinum 8488C).", "LAK residual resistivity in our DFT code, 3 runs (216 to 217 atoms): 38 to 53 s each on one H100.", "r²SCAN residual resistivity in our DFT code, 6 runs (81 to 216 atoms): 162 to 956 s each on 16 vCPUs (AMD EPYC, Intel Xeon, Intel Xeon 6975P-C).", "r²SCAN+SOC residual resistivity in our DFT code, in which at least one calculation stopped for want of memory, 3 runs: 735 to 1,390 s each on 16 vCPUs (AMD EPYC, AMD EPYC 9755, Intel Xeon 6975P-C).", "r²SCAN+SOC residual resistivity in our DFT code, 3 runs (81 to 82 atoms): 35 to 40 s each on one H100.", "r²SCAN single point on the perfect supercell in our DFT code, 2 runs (81 to 216 atoms): 21 to 80 s each on 16 vCPUs (AMD EPYC, Intel Xeon).", "PBEsol single point on the perfect supercell in our DFT code (216 atoms): 33 s on 16 vCPUs (AMD EPYC).", "RPBE single point on the perfect supercell in our DFT code (216 atoms): 37 s on 16 vCPUs (AMD EPYC).", "r²SCAN stresses of the perfect crystal, for its volume, in our DFT code (3 atoms): 28 s on 8 vCPUs (AMD EPYC)."]}